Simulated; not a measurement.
{"formula": "TiNbCrMn", "space_group": "F-43m", "property": "optical response and colour of a metal", "method": {"name": "r²SCAN", "program": "dft", "known_error": "In our tests on 21 metals, its reflectance near 633 nm missed the measured one by 4 percentage points in the median, but by 19 to 28 in copper, TiN and AuAl₂, and in an earlier test by 38 in VN."}, "notes": ["The spectrum is that of independent particles, without local fields or spin–orbit coupling. The free electrons' damping isn't calculated, but taken as 0.1 eV. The transitions between bands are smeared by 0.1 eV, and their lifetimes, which would smooth peaks and dips, are left out.", "A reflectance is a flat surface's at normal incidence, and the colour is that of its mirror reflection in daylight. They and ε are means over polarisations. The film is free-standing and has that mean ε, and the sunlight is AM1.5G. The sphere is far smaller than the wavelength, and a value for a range is a mean over photon energy.", "These are the figures of the magnetic order that is given, and can change much with that order. The plasma energy and colour can be far off if the moments are false.", "The lowest plasmon is taken as the first energy at which ε₁ rises through zero with an ε₂ under 2, or under 5 if that zero is sharp. The strongest peak of energy loss can lie far higher. Over 8 eV ε₁ often grazes zero, so the plasmon can be many eV wide, and another zero could have counted. Its energy hasn't been tested against measurement.", "The remaining notes are on the crystal's structure and ground state.", "r²SCAN puts the magnetic metals Cr, Fe and Co too low in energy beside many of their compounds, so one that has been made can seem unstable, most of all where that element is among its competing phases.", "r²SCAN can give a metal moments that are too large, or that the real one lacks, and can choose the wrong order."], "structure": {"cell": {"a": 6.118}, "sites": [["Ti", "4a", 0, 0, 0], ["Nb", "4b", 0.5, 0.5, 0.5], ["Cr", "4c", 0.25, 0.25, 0.25], ["Mn", "4d", 0.75, 0.75, 0.75]], "relaxed_in": "r²SCAN", "starting_structure": "a calculated one from the Alexandria database"}, "values": {"unscreened_plasma_energy_of_free_electrons_eV": 5.55, "lowest_plasmon_eV": 10.34, "interband_onset_eV": null, "reflectance_percent": {"450 nm": 56, "550 nm": 56, "633 nm": 54, "650 nm": 53}, "permittivity_at_633_nm": {"ε1": 15, "ε2": 28}, "interband_ε2": {"0.5 eV": 38, "0.75 eV": 16, "1 eV": 12, "1.25 eV": 15, "1.5 eV": 20, "2 eV": 29, "3 eV": 27, "5 eV": 14}, "colour_CIELAB": {"L*": 79, "a*": 0, "b*": 0, "C*": 1}, "sunlight_absorbed_by_an_opaque_piece_percent": 43, "daylight_through_a_10_nm_film_percent": 15, "absorption_of_a_small_sphere_in_water_um2_per_um3": {"400 to 700 nm": 8.2, "700 to 1350 nm": 5.6}, "mean_interband_ε2_from_800_to_2500_nm": 18}, "ground_state": {"method": "r²SCAN", "program": "dft", "energy_above_hull_meV_per_atom": 100, "magnetic_order": "ferrimagnetic"}, "notes_on_the_results": {"notes": ["The mean ε₁ first rises through zero at 1.12 eV, but with an ε₂ of 16 that is too damped to count as a plasmon. The lowest zero that is sharp, or has little loss, is the plasmon at 10.34 eV.", "Up to 8 eV, the mean ε₂ of the transitions between bands has a local peak of 29 at 2.1 eV. It is already over 1 at 0.3 eV, the lowest energy that is looked at, so no onset is given. A clear window, in which it stays under 1 just above the plasmon, is looked for only where the plasmon lies under 5 eV.", "Between 0.5 and 5 eV, a small sphere of it in water absorbs with its most prominent peak at 1.08 eV, where its cross-section for each volume is 7.5 μm² per μm³ and ε is −2.4 + 15i. By 5 eV that cross-section has risen further, to 26. The sphere's plasmon needs ε₁ near −3.5 and a small ε₂."]}, "run_times": {"this_property": ["r²SCAN single point with independent-particle optics (4 atoms, 15×15×15 k-mesh, 67 bands, k·p interpolation between the k-points, spin-polarised): 1.7 min on 4 vCPUs (AMD EPYC)."]}}